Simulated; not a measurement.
{"material": "Hf₂Si on AlAs(001)", "family": "metallic compounds on III–V and II–VI semiconductors", "design": {"semiconductor": "AlAs", "face": "(001)", "contact": "Hf2Si"}, "name": "Hf₂Si on AlAs(001)", "semiconductor": "AlAs", "semiconductor_face": "(001)", "contact": "Hf2Si", "contact_structure": "CuAl₂ type", "contact_space_group": "I4/mcm", "spin": "none, so any magnetic order is left out", "terminating_element": null, "segregated_element": null, "method": "Periodic cells of alternating semiconductor and contact, each with two interfaces and its own orientation of the contact, which takes the strain. The learned potential PET-MAD chose each cell's endings and arrangement. Our DFT code then relaxed all but the semiconductor's middle in r²SCAN (PAW, 480 eV). A barrier joins r²SCAN's Fermi level to the bulk's HSE06 band edges through the electrostatic potential in that middle, with spin–orbit coupling in the valence edge. It and the interface energy are means of the cell's two interfaces. The interface energy is against the bulk semiconductor and the strained contact, whose strain energy is the learned potential's, at the chemical potentials given, which are in the middle of any range that is left free, and against the pure element for any added atoms. That with no reservoir has each cell at the potentials that favour it least, of those that the two crystals allow. A relaxation has settled once its forces are under 0.12 eV/Å and the next step promises under 0.03 eV, or once they are under 0.35 eV/Å and two steps have gained under 0.03 eV.", "check_against_measurements": {"summary": "This method failed its comparison with measurements on such contacts. Against 47 published barriers of cleanly laid contacts on III–V crystals, nearly all pure metals and two on an antimony-covered face, it was 0.30 eV off (root mean square), and 0.19 eV too low on average. The difference between two contacts on one crystal was 0.22 eV off, which is worse than the 0.17 eV of predicting none, though the difference between two semiconductors under one metal did beat that. These compounds, the ordered alloys and interface energies are unchecked. So these values are this method's, and aren't known to be a real contact's.", "properties": {}}, "notes": ["with one cell, the barrier is that of the arrangement found, and another search could give a different one", "arsenic's chemical potential is against its layers as r²SCAN relaxed them, which lie much further apart than in grey arsenic", "every interface is clean and at 0 K; the search lets the outer 3 to 4 Å of each crystal mix, which for a reactive metal can take up most or all of the contact, as that may be only 11 Å thick", "the search is short and can miss the lowest arrangement, and the barriers have no image lowering or band bending", "the k-mesh is shifted to leave out the zone's centre, so states at a band's very edge aren't sampled; a negative barrier means that the Fermi level lies in the band, and its size is rough", "VASP supplied the band edges' small steps from the k-mesh to the true extrema, and the spin–orbit shift"], "caution": "Some of these results are doubtful; see the notes after them.", "electron_barrier_eV": 0.74, "hole_barrier_eV": 1.26, "hse06_band_gap_eV": 1.99, "interface_energy_J_per_m2": 0.53, "interface_energy_with_no_reservoir_J_per_m2": 1.32, "values_are": "means over the cells", "cells_without_a_result": 0, "barrier_standard_error_eV": 0.14, "barrier_standard_error_is": "from the 0.14 eV by which such a contact's cells usually scatter", "chemical_potentials_against_the_elements_eV": {"Al": -0.63, "As": -0.63, "Hf": -0.59, "Si": -1.18}, "cells": [{"contact_face": "(001)", "contact_strains_percent": [-3.2, -3.2], "area_angstrom2": 80.6, "formula": "Al40As45Hf48Si20", "electron_barrier_eV": 0.74, "hole_barrier_eV": 1.26, "interface_energy_J_per_m2": 0.53, "k_mesh": [4, 4, 1], "largest_force_eV_per_angstrom": 0.119, "relaxation_settled": true, "thickest_mixed_layer_angstrom": 0.0, "contact_atoms": 68, "contact_atoms_over_3.6_angstrom_from_the_semiconductors": 50, "structure_from_the_learned_potential": {"lattice_angstrom": [[4.014, 8.028, 0.0], [-8.028, 4.014, 0.0], [0.001, -2.006, 39.76]], "species": ["Hf", "Hf", "Hf", "Hf", "Hf", "Hf", "Hf", "Hf", "Si", "Si", "Si", "Si", "Hf", "Hf", "Hf", "Hf", "Hf", "Hf", "Hf", "Hf", "As", "As", "As", "As", "As", "Al", "Al", "Al", "Al", "Al", "As", "As", "As", "As", "As", "Al", "Al", "Al", "Al", "Al", "As", "As", "As", "As", "As", "Al", "Al", "Al", "Al", "Al", "As", "As", "As", "As", "As", "Al", "Al", "Al", "Al", "Al", "As", "As", "As", "As", "As", "Al", "Al", "Al", "Al", "Al", "As", "As", "As", "As", "As", "Al", "Al", "Al", "Al", "Al", "As", "As", "As", "As", "As", "Al", "Al", "Al", "Al", "Al", "As", "As", "As", "As", "As", "Al", "Al", "Al", "Al", "Al", "As", "As", "As", "As", "As", "Hf", "Hf", "Hf", "Hf", "Hf", "Hf", "Hf", "Hf", "Si", "Si", "Si", "Si", "Hf", "Hf", "Hf", "Hf", "Hf", "Hf", "Hf", "Hf", "Si", "Si", "Si", "Si", "Hf", "Hf", "Hf", "Hf", "Hf", "Hf", "Hf", "Hf", "Si", "Si", "Si", "Si", "Hf", "Hf", "Hf", "Hf", "Hf", "Hf", "Hf", "Hf", "Si", "Si", "Si", "Si"], "cartesian_positions_angstrom": [[-6.244, 3.635, -15.93], [-5.798, 8.406, -15.928], [2.382, 7.804, -15.912], [-2.385, 8.252, -15.916], [-3.639, 5.757, -15.902], [-0.375, 2.272, -15.906], [-3.747, 2.379, -15.9], [-0.266, 5.648, -15.902], [-4.015, 10.035, -14.72], [-0.002, 8.026, -14.574], [-6.021, 6.019, -14.56], [-2.006, 4.013, -14.535], [0.348, 3.759, -13.306], [-4.361, 4.269, -13.305], [-4.382, 7.768, -13.286], [-7.662, 4.272, -13.285], [-2.282, 1.657, -13.262], [-1.714, 9.646, -13.264], [-1.735, 6.368, -13.264], [1.714, 6.414, -13.259], [-4.014, 10.032, -11.593], [-3.855, 6.044, -11.326], [-0.163, 1.98, -11.325], [-4.055, 2.303, -11.301], [0.04, 5.724, -11.302], [-6.021, 6.02, -10.052], [-2.104, 10.055, -9.961], [2.106, 5.997, -9.959], [-1.935, 6.0, -9.847], [-2.081, 2.025, -9.845], [-6.051, 4.046, -8.569], [-5.992, 7.992, -8.568], [1.988, 7.996, -8.53], [-1.988, 8.056, -8.531], [-2.008, 4.013, -8.449], [-0.01, 0.012, -7.107], [-4.004, 8.015, -7.107], [0.034, 4.008, -7.093], [-4.049, 4.019, -7.093], [-0.001, 8.027, -7.084], [-0.003, 10.037, -5.685], [-4.019, 6.021, -5.684], [-4.014, 10.033, -5.702], [0.005, 2.005, -5.684], [0.002, 6.017, -5.684], [2.007, 6.021, -4.257], [-2.007, 2.007, -4.257], [-2.007, 6.021, -4.257], [-2.007, 10.034, -4.257], [-6.021, 6.021, -4.257], [2.007, 8.028, -2.838], [-2.007, 4.014, -2.838], [-2.007, 8.028, -2.838], [-6.021, 4.014, -2.838], [2.007, 4.014, -2.838], [-4.014, 8.028, -1.419], [4.014, 8.028, -1.419], [0.0, 4.014, -1.419], [0.0, 8.028, -1.419], [-4.014, 4.014, -1.419], [-4.014, 10.034, 0.0], [0.0, 2.007, 0.0], [0.0, 6.021, 0.0], [-4.014, 2.007, 0.0], [-4.014, 6.021, 0.0], [-2.007, 6.021, 1.419], [-2.007, 10.034, 1.419], [-6.021, 6.021, 1.419], [2.007, 6.021, 1.419], [-2.007, 2.007, 1.419], [-2.007, 8.028, 2.838], [-6.021, 4.014, 2.838], [2.007, 4.014, 2.838], [2.007, 8.028, 2.838], [-2.007, 4.014, 2.838], [0.0, 4.014, 4.257], [0.0, 8.028, 4.257], [-4.014, 4.014, 4.257], [-4.014, 8.028, 4.257], [0.0, 0.0, 4.257], [0.0, 6.021, 5.702], [-4.017, 2.004, 5.685], [-4.012, 6.026, 5.684], [-4.015, 10.029, 5.684], [0.004, 2.009, 5.684], [-2.006, 2.007, 7.082], [-6.015, 6.056, 7.092], [-2.012, 10.0, 7.094], [2.02, 6.032, 7.106], [-2.019, 6.013, 7.107], [-6.019, 4.014, 8.448], [-1.975, 3.996, 8.527], [1.977, 8.047, 8.529], [-5.983, 8.057, 8.566], [-2.042, 7.999, 8.571], [0.02, 0.079, 9.844], [-4.03, 3.942, 9.844], [0.025, 4.117, 9.953], [-0.022, 7.931, 9.958], [-4.016, 8.031, 10.055], [0.3, 2.055, 11.298], [-0.289, 9.995, 11.302], [-4.038, 10.2, 11.321], [-3.985, 5.859, 11.321], [0.008, 6.02, 11.587], [-0.347, 0.279, 13.255], [0.39, 8.32, 13.261], [-3.663, 3.744, 13.26], [-0.39, 3.725, 13.261], [-2.262, 6.395, 13.273], [2.268, 5.654, 13.281], [-5.764, 6.374, 13.293], [-2.261, 9.692, 13.297], [-6.019, 4.02, 14.528], [-4.01, 8.03, 14.553], [-2.005, 2.009, 14.571], [0.001, 6.024, 14.718], [-4.385, 2.277, 15.897], [0.374, 1.742, 15.901], [-4.276, 5.65, 15.903], [-3.746, 10.41, 15.903], [-1.781, 4.393, 15.913], [1.786, 7.652, 15.913], [1.63, 4.24, 15.927], [-1.628, 7.806, 15.93], [-6.017, 4.016, 17.244], [0.003, 6.023, 17.22], [-2.005, 2.009, 17.223], [-4.012, 8.03, 17.234], [-0.375, 0.257, 18.556], [-2.376, 6.278, 18.556], [-2.254, 9.66, 18.557], [-0.257, 3.644, 18.557], [-5.77, 6.398, 18.558], [0.26, 8.401, 18.558], [-3.636, 3.762, 18.56], [2.378, 5.769, 18.56], [-2.004, 2.009, 19.885], [-4.011, 8.029, 19.864], [-6.019, 4.016, 19.873], [0.002, 6.023, 19.89], [-4.39, 2.262, 21.195], [1.637, 4.271, 21.203], [1.758, 7.652, 21.202], [-4.27, 5.651, 21.198], [-1.757, 4.392, 21.202], [-3.756, 10.407, 21.199], [0.378, 1.755, 21.198], [-1.636, 7.774, 21.206], [-6.019, 4.015, 22.528], [0.001, 6.022, 22.53], [-2.006, 2.008, 22.513], [-4.013, 8.029, 22.538]]}, "structure_relaxed_in_r2scan": {"lattice_angstrom": [[4.014, 8.028, 0.0], [-8.028, 4.014, 0.0], [0.004, -2.007, 39.756]], "species": ["Hf", "Hf", "Hf", "Hf", "Hf", "Hf", "Hf", "Hf", "Si", "Si", "Si", "Si", "Hf", "Hf", "Hf", "Hf", "Hf", "Hf", "Hf", "Hf", "As", "As", "As", "As", "As", "Al", "Al", "Al", "Al", "Al", "As", "As", "As", "As", "As", "Al", "Al", "Al", "Al", "Al", "As", "As", "As", "As", "As", "Al", "Al", "Al", "Al", "Al", "As", "As", "As", "As", "As", "Al", "Al", "Al", "Al", "Al", "As", "As", "As", "As", "As", "Al", "Al", "Al", "Al", "Al", "As", "As", "As", "As", "As", "Al", "Al", "Al", "Al", "Al", "As", "As", "As", "As", "As", "Al", "Al", "Al", "Al", "Al", "As", "As", "As", "As", "As", "Al", "Al", "Al", "Al", "Al", "As", "As", "As", "As", "As", "Hf", "Hf", "Hf", "Hf", "Hf", "Hf", "Hf", "Hf", "Si", "Si", "Si", "Si", "Hf", "Hf", "Hf", "Hf", "Hf", "Hf", "Hf", "Hf", "Si", "Si", "Si", "Si", "Hf", "Hf", "Hf", "Hf", "Hf", "Hf", "Hf", "Hf", "Si", "Si", "Si", "Si", "Hf", "Hf", "Hf", "Hf", "Hf", "Hf", "Hf", "Hf", "Si", "Si", "Si", "Si"], "cartesian_positions_angstrom": [[-6.266, 3.646, -15.914], [-5.775, 8.397, -15.914], [2.377, 7.782, -15.899], [-2.377, 8.276, -15.898], [-3.642, 5.747, -15.893], [-0.371, 2.282, -15.892], [-3.74, 2.379, -15.891], [-0.274, 5.651, -15.89], [-4.014, 10.036, -14.704], [-0.0, 8.029, -14.588], [-6.021, 6.022, -14.56], [-2.007, 4.014, -14.54], [0.336, 3.745, -13.331], [-4.349, 4.284, -13.331], [-4.344, 7.72, -13.289], [-7.696, 4.322, -13.288], [-2.29, 1.649, -13.326], [-1.662, 9.688, -13.292], [-1.723, 6.381, -13.328], [1.661, 6.368, -13.294], [-4.014, 10.035, -11.618], [-3.87, 6.021, -11.298], [-0.146, 2.008, -11.299], [-4.041, 2.278, -11.293], [0.027, 5.756, -11.294], [-6.021, 6.021, -10.006], [-2.09, 10.059, -9.976], [2.089, 5.998, -9.976], [-1.943, 5.985, -9.846], [-2.072, 2.044, -9.845], [-6.053, 4.034, -8.544], [-5.989, 8.008, -8.545], [1.99, 8.001, -8.534], [-1.99, 8.056, -8.534], [-2.007, 4.015, -8.421], [-0.016, 0.012, -7.108], [-3.998, 8.017, -7.109], [0.038, 4.013, -7.088], [-4.052, 4.014, -7.088], [-0.0, 8.028, -7.097], [-0.002, 10.033, -5.673], [-4.019, 6.022, -5.671], [-4.014, 10.035, -5.688], [0.005, 2.006, -5.671], [0.002, 6.022, -5.673], [2.007, 6.021, -4.257], [-2.007, 2.007, -4.257], [-2.007, 6.021, -4.257], [-2.007, 10.034, -4.257], [-6.021, 6.021, -4.257], [2.007, 8.028, -2.838], [-2.007, 4.014, -2.838], [-2.007, 8.028, -2.838], [-6.021, 4.014, -2.838], [2.007, 4.014, -2.838], [-4.014, 8.028, -1.419], [4.014, 8.028, -1.419], [0.0, 4.014, -1.419], [0.0, 8.028, -1.419], [-4.014, 4.014, -1.419], [-4.014, 10.034, 0.0], [0.0, 2.007, 0.0], [0.0, 6.021, 0.0], [-4.014, 2.007, 0.0], [-4.014, 6.021, 0.0], [-2.007, 6.021, 1.419], [-2.007, 10.034, 1.419], [-6.021, 6.021, 1.419], [2.007, 6.021, 1.419], [-2.007, 2.007, 1.419], [-2.007, 8.028, 2.838], [-6.021, 4.014, 2.838], [2.007, 4.014, 2.838], [2.007, 8.028, 2.838], [-2.007, 4.014, 2.838], [0.0, 4.014, 4.257], [0.0, 8.028, 4.257], [-4.014, 4.014, 4.257], [-4.014, 8.028, 4.257], [0.0, 0.0, 4.257], [0.002, 6.021, 5.688], [-4.012, 2.005, 5.673], [-4.011, 6.026, 5.671], [-4.013, 10.029, 5.671], [0.001, 2.009, 5.673], [-2.005, 2.006, 7.095], [-6.018, 6.059, 7.09], [-2.007, 9.995, 7.09], [2.02, 6.035, 7.109], [-2.017, 6.006, 7.109], [-6.018, 4.013, 8.422], [-1.975, 3.997, 8.532], [1.981, 8.044, 8.533], [-5.997, 8.059, 8.548], [-2.026, 7.995, 8.548], [0.037, 0.071, 9.844], [-4.045, 3.943, 9.843], [0.026, 4.098, 9.976], [-0.021, 7.943, 9.976], [-4.011, 8.028, 10.015], [0.268, 2.037, 11.292], [-0.26, 10.005, 11.292], [-4.012, 10.187, 11.299], [-4.007, 5.868, 11.299], [0.004, 6.021, 11.619], [-0.35, 0.283, 13.323], [0.34, 8.37, 13.296], [-3.655, 3.732, 13.323], [-0.332, 3.672, 13.295], [-2.316, 6.362, 13.291], [2.325, 5.682, 13.291], [-5.747, 6.36, 13.329], [-2.272, 9.696, 13.329], [-6.016, 4.014, 14.539], [-4.01, 8.028, 14.568], [-2.002, 2.007, 14.576], [0.004, 6.021, 14.706], [-4.377, 2.285, 15.896], [0.373, 1.73, 15.895], [-4.281, 5.647, 15.886], [-3.737, 10.409, 15.886], [-1.757, 4.381, 15.9], [1.766, 7.661, 15.901], [1.642, 4.26, 15.906], [-1.632, 7.783, 15.905], [-6.016, 4.014, 17.252], [0.004, 6.021, 17.233], [-2.002, 2.007, 17.256], [-4.009, 8.028, 17.242], [-0.367, 0.257, 18.571], [-2.375, 6.28, 18.57], [-2.261, 9.664, 18.566], [-0.251, 3.642, 18.57], [-5.757, 6.392, 18.566], [0.259, 8.4, 18.57], [-3.638, 3.758, 18.57], [2.384, 5.763, 18.57], [-2.003, 2.008, 19.871], [-4.01, 8.028, 19.869], [-6.016, 4.014, 19.885], [0.004, 6.021, 19.886], [-4.381, 2.265, 21.187], [1.638, 4.272, 21.188], [1.752, 7.658, 21.184], [-4.265, 5.649, 21.189], [-1.744, 4.385, 21.184], [-3.754, 10.408, 21.189], [0.376, 1.75, 21.186], [-1.629, 7.771, 21.188], [-6.016, 4.015, 22.501], [0.005, 6.022, 22.514], [-2.002, 2.007, 22.506], [-4.01, 8.028, 22.523]]}}], "notes_on_the_results": {"notes": ["in cell 1 the two interfaces together are rich in the semiconductor's anions, as the search could choose among a face's endings and add atoms; a real contact with fewer to draw on could have another barrier", "the search could add or remove atoms at the chemical potentials given, as if from a reservoir, and the interface energy includes what that gained; had the two crystals been their only source, with pure elements left over, the same cells would give 1.32 J/m², or less if those elements reacted in turn"]}, "run_times": ["structure search with the learned potential PET-MAD (153 atoms): 697 s on 16 vCPUs (AMD EPYC).", "r²SCAN relaxation in our DFT code (153 atoms): 231 s on 16 vCPUs (AMD EPYC).", "r²SCAN single point in our DFT code (153 atoms): 1,209 s on 16 vCPUs (AMD EPYC)."]}